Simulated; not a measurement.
{"formula": "Sc5Mg3", "space_group": "P4/mmm", "property": "Bader charges", "method": {"name": "r²SCAN, with Bader's analysis of the density", "program": "our DFT code", "known_error": "In our tests on over 100 crystals, our DFT code's and VASP's mean charges of an element differed by 0.01 e in the median, and by about 0.3 e at most, in perchlorates, where our DFT code's match a calculation with all the electrons."}, "notes": ["Sites are numbered by element in the order of the structure's list, and are given only where an element's atoms differ by 0.05 e or more.", "A Bader charge is not an oxidation state: in a salt it's usually smaller, and in an alloy it also counts how the atoms share the space.", "Our own script averages the atoms' charges, and gives any maximum of the density on a bond between two like atoms of a non-metal or metalloid to those atoms.", "Electrons between the atoms, as in an electride, count as an atom's unless the density has a maximum there.", "The remaining notes are on the crystal's structure and ground state.", "r²SCAN can give a metal moments that are too large, or that the real one lacks, and can choose the wrong order."], "caution": "The crystal's structure or ground state is in some doubt; see the notes after the results.", "values": {"mean_charges_e": {"Sc": 0.61, "Mg": -0.7}, "charges_of_unlike_sites_e": {"Sc1": 0.76, "Sc2": 0.53, "Sc3": 0.62, "Mg1": -0.65, "Mg2": -0.72}, "mean_basin_volumes_Å3": {"Sc": 20.2, "Mg": 27.6}, "electrons_outside_the_atoms_per_formula_unit": 0.98}, "structure": {"cell": {"a": 3.296, "c": 17.644}, "sites": [["Sc", "1a", 0, 0, 0], ["Sc", "2g", 0, 0, 0.2494], ["Sc", "2h", 0.5, 0.5, 0.3744], ["Mg", "1b", 0, 0, 0.5], ["Mg", "2h", 0.5, 0.5, 0.1231]], "relaxed_in": "r²SCAN", "starting_structure": "a calculated one from the Alexandria database"}, "ground_state": {"method": "r²SCAN", "program": "our DFT code", "energy_above_hull_meV_per_atom": 5, "magnetic_order": "antiferromagnetic", "kind_of_order_is_decided_in_this_method": false}, "notes_on_the_results": {"notes": ["The density has maxima away from the nuclei, whose 0.98 electrons per formula unit belong to no atom.", "The basins leave out 4% of the cell, where the density is under 0.001 electrons per bohr³ or belongs to no atom.", "The remaining notes are on the crystal's structure and ground state.", "The magnetic order is undecided, since the lowest states are too close to rank with confidence."]}, "run_times": {"this_property": ["Our DFT code, r²SCAN single point with Bader charges (16 atoms, 242 k-points, spin-polarised): 51 s on 16 vCPUs (AMD EPYC)."]}}